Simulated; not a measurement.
{"film": "amorphous Ga–Zn oxide (Ga:Zn = 2:1)", "defect": "one H in an oxygen vacancy", "method": "Plane-wave PAW DFT in VASP 6.6.1, with the potentials In_d, Ga_d_GW, Zn, O and H, at 450 eV, in a periodic amorphous cell of about 72 metal atoms, made self-consistent at the one k-point (¼, ¼, ¼). Each run begins with a rough one in PBEsol, which in a charged cell gives a BRMIX warning, as it starts from neutral atoms. Every run is a single point at a structure that r²SCAN relaxed in our DFT code, in a cell that a learned potential had quenched. A defect's structure is a minimum from a search about one site. It needn't be the lowest there, nor its charge the stable one. The cell has one defect for about 100 O, and a uniform background cancels any charge. Its O are matched to the perfect film's by the least movement, which also names any vacant site, and a distance from the defect is from the nearest of that site and its H. r²SCAN and LAK are meta-GGAs, and HSE06 is a screened hybrid. A quadrupole coupling, as NMR sees it, is C_Q = eQV_zz/h, where V_zz is the largest principal value in size of the electric field gradient at the nucleus, with the atoms at rest and no spin. η is that tensor's asymmetry, from 0 to 1, and near 1 the sign of C_Q means little. Q is 2.85783 for ²H, −25.58 for ¹⁷O, 772 for ¹¹⁵In, 107 for ⁷¹Ga and 122 for ⁶⁷Zn, in mb (Pyykkö, Mol. Phys. 116, 1328, 2018), the last good to 8%. The cores are frozen, so their polarisation is left out. The atoms described are any H, any hydroxyl's O, the nearest metal to any H on metal and, where electrons are trapped, the nearby metal or pair of metals whose spheres gain most s electrons in r²SCAN. Beside an H, those must also match the metals that hold the electrons in our DFT code. If that leaves no O or no metal, the most changed one is added, which is that within 4 Å whose 1s level the defect moves most, up or down. In, Ga and Zn count as bonded to O within 2.65, 2.35 and 2.5 Å, and to H within 2.45, 2.2 and 2.25, and H to O within 1.3.", "film's_making": "The film is modelled by 8 cubic, periodic and stoichiometric cells of 168 atoms, with no surface and no hydrogen of their own. A learned potential cooled each from a melt, at 10 K/ps from 1,900 to 700 K, at no pressure. r²SCAN relaxed the cells to zero pressure, though a cube keeps a shear stress of about 1 GPa, and aged them: it put a vacancy (neutral, and +2) or a proton at each O, or a hydride beside each metal atom, relaxed, undid that and relaxed again, and kept any form that was over 0.04 eV lower with no O–O or metal–metal bond. A wider search can still find lower ones. A sputtered or ALD film isn't made so, and its structure may differ.", "known_errors": "Against PySCF's r²SCAN with all electrons in 11 small molecules, the gradients at In, Ga and Zn were on average 10 to 12% too small with the usual potentials, and 2 to 4% with semicore ones, which free the next s and p shells. With either they were about 4% too small at O, and 3% too large at H. In four cells of amorphous InGaZnO₄, semicore potentials raised In's by 10%, Ga's by 9% and Zn's by 4%. No value here is corrected for that. In five defects' cells with the usual potentials, a cutoff of 600 eV or four k-points moved an element's in r²SCAN by under 1% on average. No larger cell was tried, and no second code has repeated a film.", "lab_check": "Against seven measured couplings of Zn, Ga and O in crystalline oxides and hydroxides, r²SCAN's median miss was 20%, which misses our bar of 15%, LAK's 20% and HSE06's 18%. r²SCAN's were 20 to 26% too small at three Ga, 43% at the one Zn, and up to 17% too large at three O. With semicore potentials, which we tried afterwards, its median miss was 18%. We found none at In or H, or in a film.", "series": "Quadrupole couplings: single H atoms in oxygen vacancies in amorphous Ga–Zn oxide (Ga:Zn = 2:1)", "cell": {"name": "cell 3, site 101", "atoms_with_no_defect": "Ga48 Zn24 O96", "side_Å": 12.69, "film's_density_g/cm³": 5.08}, "charge": "+1", "hydrogen_is": "H on metal", "metals_about_the_vacant_site_in_the_perfect_film": "Ga3", "atoms_within_4_Å_of_the_defect_or_described_below,_by_their_numbers_in_this_cell,_xyz_in_Å": "the vacant site: -0.21 -0.02 -0.14; H 167: 0.00 0.00 0.00; Ga 7: 0.49 -1.52 0.21; Ga 31: 1.28 1.44 0.29; O 78: 1.65 1.14 -1.62; O 98: 0.27 1.71 1.98; O 95: 0.91 -1.65 1.97; O 73: 2.02 -1.63 -0.83; O 108: 0.08 -0.85 -2.85; Zn 55: 0.03 -0.11 2.93; Ga 0: -1.50 0.05 -2.80; O 87: -0.52 -2.99 -0.05; O 76: -2.09 2.20 0.66; Ga 15: 1.84 -0.55 -2.33; O 89: -1.55 1.78 -2.26; O 130: 0.59 3.09 -0.29; O 79: 2.82 0.88 1.11; O 123: -1.77 -0.51 2.83; Zn 52: -2.80 0.81 1.87; O 105: -2.94 -0.95 -2.14; Ga 3: -0.68 3.36 1.04; Zn 65: 0.25 2.76 -2.37; Ga 37: -2.83 2.31 -1.01; O 131: -3.72 -0.51 0.65", "nuclei": [{"nucleus": "²H of atom 167", "is": "an H on metal", "neighbours_(and_how_many_O_each_metal_has)": "Ga at 1.61 Å (3 O), Ga at 1.95 Å (4 O); nearest O at 2.58 and 2.63 Å", "C_Q_MHz": {"r²SCAN": 0.065, "LAK": 0.068, "HSE06": 0.067}, "η": {"r²SCAN": 0.29, "LAK": 0.28, "HSE06": 0.31}}, {"nucleus": "¹⁷O of atom 89", "is": "the most changed O within 4 Å", "neighbours_(and_how_many_O_each_metal_has)": "Ga at 1.81 Å (4 O), Ga at 1.87 Å (4 O), Zn at 2.05 Å (5 O)", "from_the_defect_Å": 3.09, "in_the_perfect_film": "Ga at 1.86 Å (4 O), Ga at 1.89 Å (4 O), Zn at 2.11 Å (6 O), Zn at 2.16 Å (5 O)", "moved_from_there_Å": 0.08, "in_the_perfect_film_in_r²SCAN": {"C_Q_MHz": 2.94, "η": 0.83}, "C_Q_MHz": {"r²SCAN": 5.14, "LAK": 4.85, "HSE06": 5.3}, "η": {"r²SCAN": 0.56, "LAK": 0.58, "HSE06": 0.58}}, {"nucleus": "⁷¹Ga of atom 7", "is": "the nearest metal to an H on metal", "neighbours": "O at 1.80, 1.81 and 1.86 Å; H at 1.61 Å; nearest metal Ga at 3.04 Å", "from_the_defect_Å": 1.61, "in_the_perfect_film": "O at 1.80, 1.80, 1.85 and 1.85 Å; nearest metal Ga at 3.06 Å", "moved_from_there_Å": 0.15, "in_the_perfect_film_in_r²SCAN": {"C_Q_MHz": 10.7, "η": 0.14}, "C_Q_MHz": {"r²SCAN": 11.7, "LAK": 11.7, "HSE06": 12.4}, "η": {"r²SCAN": 0.96, "LAK": 0.96, "HSE06": 0.95}}], "other_atoms_within_4_Å": {"columns": "the atom (and its neighbours), its distance from the defect in Å, C_Q in MHz in the perfect film in r²SCAN, the same here in r²SCAN, LAK and HSE06, and η here in r²SCAN", "rows": ["Ga 31 (4 O and 1 H, was 5 O) 1.95 -15.4 30.4 30.5 31.5 0.70", "O 78 (Ga3Zn) 2.58 2.29 -2.73 -2.65 2.83 0.99", "O 98 (Ga3Zn) 2.63 2.73 -2.70 -2.64 -2.79 0.87", "O 95 (Ga2Zn) 2.72 4.59 4.41 4.08 4.58 0.83", "O 73 (Ga3) 2.73 5.63 5.75 5.44 5.93 0.18", "O 108 (Ga2Zn) 2.85 -4.18 -4.65 -4.41 -4.83 0.67", "Zn 55 (4 O) 2.93 -31.7 -32.9 -32.8 -34.2 0.64", "Ga 0 (4 O) 2.96 -14.6 26.2 26.2 27.3 0.50", "O 87 (Ga2Zn) 2.98 3.38 4.01 3.71 4.20 0.63", "O 76 (Ga2Zn) 3.02 5.86 5.87 5.55 6.00 0.37", "Ga 15 (4 O) 3.02 -14.5 -13.7 -13.8 -14.3 0.18", "O 130 (Ga2Zn2) 3.16 3.40 3.17 3.01 3.33 0.06", "O 79 (Ga2Zn) 3.16 -4.75 -4.56 -4.36 -4.72 0.88", "O 123 (GaZn2) 3.38 5.53 5.46 5.08 5.64 0.42", "Zn 52 (4 O) 3.38 23.6 22.9 23.4 23.1 0.31", "O 105 (Ga3) 3.52 5.81 5.32 4.93 5.52 0.11", "Ga 3 (5 O) 3.59 17.4 18.7 18.9 19.3 0.57", "Zn 65 (5 O, was 6 O) 3.60 19.4 18.3 18.8 18.6 0.70", "Ga 37 (4 O) 3.62 -10.4 -10.1 -10.1 -10.5 0.69", "O 131 (Ga2Zn) 3.63 5.13 5.08 4.66 5.30 0.23"]}, "run_times": ["r²SCAN ground state, with core levels and field gradients, in VASP, 2 runs (168 atoms): 660 to 789 s each on 16 vCPUs (AMD EPYC, Intel Xeon).", "LAK ground state, with core levels and field gradients, in VASP (168 atoms): 961 s on 16 vCPUs (AMD EPYC).", "HSE06 ground state, with core levels and field gradients, in VASP (168 atoms): 2,074 s on 16 vCPUs (Intel Xeon)."]}